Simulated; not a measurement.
{"formula": "Ca2Pd3PtSi4", "space_group": "P-4m2", "property": "electric field gradients and quadrupole couplings", "method": {"name": "r²SCAN", "program": "our DFT code", "known_error": "In our tests on 74 crystals, 83 quadrupole couplings of various elements lay typically 10% from the measured ones, and within 25% four times in five, though small ones can be far off."}, "notes": ["The gradients are for atoms at rest. Vzz is the tensor's principal value of largest size. A coupling is the size of eQVzz/h, for the isotope's tabulated quadrupole moment Q (Stone, IAEA, INDC(NDS)-0833, 2021). A site's number counts its element's sites in the structure's order. The gradients are calculated with harder PAW data than usual, which can change the gradients at elements other than Pt by about a tenth.", "Spin–orbit coupling is left out, which can move the gradients at and beside Pt. In our tests it moved some heavy elements' by next to nothing, and Bi's in Bi₂Se₃ by over half."], "caution": "Some of these results are doubtful; see the notes after them.", "structure": {"cell": {"a": 4.155, "c": 10.085}, "sites": [["Ca", "2g", 0, 0.5, 0.2537], ["Pd", "1a", 0, 0, 0], ["Pd", "2g", 0, 0.5, 0.6291], ["Pt", "1b", 0.5, 0.5, 0], ["Si", "1c", 0.5, 0.5, 0.5], ["Si", "1d", 0, 0, 0.5], ["Si", "2g", 0, 0.5, 0.8713]], "relaxed_in": "r²SCAN", "starting_structure": "a calculated one from the Alexandria database"}, "values": {"sites": {"Ca": {"Vzz_1e21_V_per_m2": 0.86, "asymmetry": 0.26, "isotope": "43Ca", "quadrupole_coupling_size_MHz": 0.844, "highest_NQR_line_MHz": 0.18}, "Pd1": {"Vzz_1e21_V_per_m2": 5.23, "asymmetry": 0.0, "isotope": "105Pd", "quadrupole_coupling_size_MHz": 83.5, "highest_NQR_line_MHz": 25.0}, "Pd2": {"Vzz_1e21_V_per_m2": -2.22, "asymmetry": 0.01, "isotope": "105Pd", "quadrupole_coupling_size_MHz": 35.4, "highest_NQR_line_MHz": 10.6}, "Si1": {"Vzz_1e21_V_per_m2": -3.57, "asymmetry": 0.0}, "Si2": {"Vzz_1e21_V_per_m2": -3.5, "asymmetry": 0.0}, "Si3": {"Vzz_1e21_V_per_m2": 0.93, "asymmetry": 0.88}}}, "ground_state": {"method": "r²SCAN", "program": "our DFT code", "energy_above_hull_meV_per_atom": 53, "magnetic_order": "none"}, "notes_on_the_results": {"notes": ["At Pt, a coarser mesh of k-points changes the gradient by 10%.", "By Löwdin's projections, Pt's d orbitals hold 8.98 electrons, and dxy + dx²−y² − (dxz + dyz)/2 − dz² is −0.09, with z along the axis of Vzz. These counts move charge from anions to cations, so they compare only between sites with like neighbours, and to about 0.03 electron. A positive imbalance makes Vzz more positive, but uneven p orbitals, which aren't counted, often outweigh it.", "The gradient at Pd1, Pd2 and Pt is what is left of large parts that cancel. In our repeats of gradients over 0.3 × 10²¹ V/m² that passed our other checks, our DFT code's and VASP's sizes differed by over a quarter at 3 of 36 sites of Pd and 12 of 55 of Pt.", "At Ca, Pd1, Pd2, Si1, Si2 and Si3, a coarser mesh of k-points may change the gradient by up to a quarter, or by 0.04 × 10²¹ V/m² where it is small.", "Where the asymmetry is near 1, Vzz's sign and axis say little."]}, "run_times": {"this_property": ["Our DFT code, r²SCAN single point with electric field gradients, 2 runs (10 atoms, 800 eV cutoff): 34 s (1,152 k-points) and 69 s (2,250 k-points) on 16 vCPUs (AMD EPYC).", "Our DFT code, r²SCAN single point (10 atoms, 486 k-points): 33 s on 4 vCPUs (AMD EPYC).", "Together these used 30 vCPU-minutes."]}}